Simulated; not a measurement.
{"formula": "Ba3Ga4", "space_group": "Immm", "property": "magnetic moments under pressure", "method": {"name": "r²SCAN, from cells of slightly less and more volume with the shape and atoms relaxed, at 0 K", "program": "dft", "known_error": "In our tests of r²SCAN on three strongly magnetic metals, the net moment's fall with pressure was within 12% of the measured one in two of them, but three times too small in YFe₂, and in 29 crystals whose d ln m/d ln V was 1 or more, another meta-GGA found no magnetic order in half, and typically differed by a factor of two in the rest."}, "caution": "The crystal's structure or ground state is in some doubt; see the notes after the results.", "structure": {"cell": {"a": 4.458, "b": 5.116, "c": 20.091}, "sites": [["Ba", "2a", 0, 0, 0], ["Ba", "4j", 0.5, 0, 0.1822], ["Ga", "4i", 0, 0, 0.4351], ["Ga", "4j", 0.5, 0, 0.3716]], "relaxed_in": "r²SCAN", "starting_structure": "a calculated one from the Alexandria database"}, "values": {"log_moment_slope_with_log_volume": null, "hydrostatic_bulk_modulus_GPa": 26.1}, "ground_state": {"method": "r²SCAN", "program": "dft", "energy_above_hull_meV_per_atom": 31, "magnetic_order": "ferromagnetic", "kind_of_order_is_decided_in_this_method": false}, "notes_on_the_results": {"notes": ["With 2% less and more volume (steps of 0.02 in ln V), and the shape and atoms relaxed, in the same magnetic order, the pressure changes by +0.55 and −0.49 GPa, which is a bulk modulus of 26.1 GPa. Each 1% of volume changes a by 0.25%, b by 0.13% and c by 0.62%.", "The moments are lost when squeezed, so no slope is given. From the squeezed cell to the stretched one, the integral of the spin density's size is 0.000, 0.054 and 0.067 μB per atom.", "The remaining notes are on the crystal's structure and ground state.", "The magnetic order is undecided, since the lowest states are too close to rank with confidence. DFT often gives a metal weak moments that the real one lacks, so this one's may not be real."]}, "run_times": {"this_property": ["r²SCAN relaxation in a fixed cell, 8 runs (7 atoms, 384 k-points, spin-polarised): from 18 s (2 steps) to 48 s (3 steps) on 16 vCPUs (AMD EPYC), summing to 4.3 min."]}}